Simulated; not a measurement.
{"formula": "ZnBeSe2", "space_group": "Cm", "property": "infrared spectrum", "method": {"name": "r²SCAN, from the harmonic vibrations at Γ and the Born charges", "program": "dft", "known_error": "In our tests of r²SCAN on 200 measured infrared and Raman lines of 41 crystals, half of the frequencies were within 1.6% and nine in ten within 7%, soft ones worst, but no intensity was compared with a measurement."}, "notes": ["By symmetry, the optical modes are 14A′ + 7A″, seen in both Raman and infrared spectra.", "Only a few kinds of bond are examined in naming a mode's motion, so it may also stretch others.", "The lines are at their harmonic, transverse frequencies. Stability away from Γ wasn't calculated. Intensities are areas, averaged over directions and for a mole of the formula as it's written. A relative one has the largest as 100. Brackets give the direction of the field that is absorbed. Only the main shares of the kinetic energy are given.", "The remaining notes are on the crystal's structure and ground state.", "The gap in r²SCAN is typically 20 to 30% too narrow, by our tests."], "structure": {"cell": {"a": 14.188, "b": 3.81, "c": 6.641, "beta": 117.47}, "sites": [["Zn", "2a", 0, 0, 0], ["Zn", "2a", 0.2423, 0, 0.9102], ["Be", "2a", 0.4933, 0, 0.4895], ["Be", "2a", 0.7495, 0, 0.4188], ["Se", "2a", 0.0499, 0, 0.6962], ["Se", "2a", 0.3108, 0, 0.3231], ["Se", "2a", 0.5685, 0, 0.2525], ["Se", "2a", 0.8082, 0, 0.7921]], "relaxed_in": "r²SCAN", "starting_structure": "a calculated one from the Alexandria database"}, "values": {"infrared_active_lines": 21, "strongest_line_cm-1": 416, "its_intensity_km_per_mol": 397, "total_intensity_km_per_mol": 1383, "highest_polar_longitudinal_frequency_cm-1": 542, "lines": [{"frequency_cm-1": 62, "symmetry": "A″ (∥ b)", "relative_intensity": 0, "raman_active": true, "kinetic_energy": "Zn 51%, Se 49%"}, {"frequency_cm-1": 71, "symmetry": "A′ (⊥ b)", "relative_intensity": 0, "raman_active": true, "kinetic_energy": "Se 56%, Zn 42%"}, {"frequency_cm-1": 94, "symmetry": "A″ (∥ b)", "relative_intensity": 1, "raman_active": true, "kinetic_energy": "Se 69%, Zn 26%"}, {"frequency_cm-1": 95, "symmetry": "A′ (⊥ b)", "relative_intensity": 0, "raman_active": true, "kinetic_energy": "Se 59%, Zn 37%"}, {"frequency_cm-1": 98, "symmetry": "A′ (⊥ b)", "relative_intensity": 1, "raman_active": true, "kinetic_energy": "Se 68%, Zn 27%"}, {"frequency_cm-1": 110, "symmetry": "A″ (∥ b)", "relative_intensity": 0, "raman_active": true, "kinetic_energy": "Se 89%"}, {"frequency_cm-1": 189, "symmetry": "A′ (⊥ b)", "relative_intensity": 1, "raman_active": true, "kinetic_energy": "Se 77%, Zn 23%"}, {"frequency_cm-1": 201, "symmetry": "A′ (⊥ b)", "relative_intensity": 4, "raman_active": true, "kinetic_energy": "Se 74%, Zn 25%"}, {"frequency_cm-1": 207, "symmetry": "A′ (⊥ b)", "relative_intensity": 1, "raman_active": true, "kinetic_energy": "Se 90%"}, {"frequency_cm-1": 215, "symmetry": "A″ (∥ b)", "relative_intensity": 7, "raman_active": true, "kinetic_energy": "Se 56%, Zn 44%"}, {"frequency_cm-1": 216, "symmetry": "A′ (⊥ b)", "relative_intensity": 11, "raman_active": true, "kinetic_energy": "Se 59%, Zn 41%"}, {"frequency_cm-1": 222, "symmetry": "A′ (⊥ b)", "relative_intensity": 13, "raman_active": true, "kinetic_energy": "Se 58%, Zn 42%"}, {"frequency_cm-1": 226, "symmetry": "A″ (∥ b)", "relative_intensity": 8, "raman_active": true, "kinetic_energy": "Se 53%, Zn 47%"}, {"frequency_cm-1": 229, "symmetry": "A′ (⊥ b)", "relative_intensity": 9, "raman_active": true, "kinetic_energy": "Zn 51%, Se 49%"}, {"frequency_cm-1": 237, "symmetry": "A′ (⊥ b)", "relative_intensity": 7, "raman_active": true, "kinetic_energy": "Se 55%, Zn 45%"}, {"frequency_cm-1": 389, "symmetry": "A″ (∥ b)", "relative_intensity": 29, "raman_active": true, "kinetic_energy": "Be 92%", "motion": "stretches Be–Se"}, {"frequency_cm-1": 416, "symmetry": "A′ (⊥ b)", "relative_intensity": 100, "raman_active": true, "kinetic_energy": "Be 91%", "motion": "stretches Be–Se"}, {"frequency_cm-1": 433, "symmetry": "A″ (∥ b)", "relative_intensity": 70, "raman_active": true, "kinetic_energy": "Be 91%", "motion": "stretches Be–Se"}, {"frequency_cm-1": 461, "symmetry": "A′ (⊥ b)", "relative_intensity": 2, "raman_active": true, "kinetic_energy": "Be 95%", "motion": "stretches Be–Se"}, {"frequency_cm-1": 495, "symmetry": "A′ (⊥ b)", "relative_intensity": 29, "raman_active": true, "kinetic_energy": "Be 97%", "motion": "stretches Be–Se"}, {"frequency_cm-1": 514, "symmetry": "A′ (⊥ b)", "relative_intensity": 54, "raman_active": true, "kinetic_energy": "Be 96%", "motion": "stretches Be–Se"}]}, "ground_state": {"method": "r²SCAN", "program": "dft", "energy_above_hull_meV_per_atom": 36, "magnetic_order": "none"}, "notes_on_the_results": {"notes": ["The Born charges, as means over directions and each element's atoms, are 1.93 for Zn, 1.72 for Be and −1.83 for Se."]}, "run_times": {"this_property": ["r²SCAN DFPT Γ-point phonons, permittivity and Born charges with their ground state (8 atoms, 60 k-points, 270-point k-mesh for the density and further k-points of its own for the field's response): 84 s on 16 vCPUs (Intel Xeon)."]}}